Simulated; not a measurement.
{"formula": "Np", "space_group": "Pnma", "property": "surface energy and work function", "of": {"face": "(1 0 0)", "terminations": ["Np, with Np at 0.65 Å beneath it as cut", "Np, with Np at 0.91 Å beneath it as cut"]}, "method": {"name": "r²SCAN on a slab", "program": "dft", "known_error": "In our r²SCAN tests, work functions were 0.2 eV too low on average and up to 0.7 (37 faces of 16 crystals), and five elements' mean surface energies within 21% of measurement; compounds' are untested."}, "notes": ["The slab has no spin, so any moment that Np would take up at the face is left out.", "The surface stress is rough: in our test on one face of a metal, it went from 0.8 to 1.9 N/m with the mesh and the thickness.", "The cut breaks 63.4 Np–Np (2.45 to 3.56 Å) bonds per nm², for the two new faces together.", "The slab's two sides differ, so its energy and stress are their means, and any pair of numbers is in the order of the terminations.", "The slab is bare and stoichiometric. A learned potential (PET-OMat) chose its cut and starting positions, from which r²SCAN relaxed it, with its middle held. A reconstruction may have been missed, and no other thickness was tried.", "The values leave out spin–orbit coupling.", "The remaining notes are on the crystal's structure and ground state.", "DFT can miss strong correlation in the 5f bands of neptunium, so the real states at the Fermi level may be quite different."], "caution": "The crystal's structure or ground state is in some doubt; see the notes after the results.", "structure": {"cell": {"a": 6.581, "b": 4.632, "c": 4.769}, "sites": [["Np", "4c", 0.0491, 0.25, 0.2234], ["Np", "4c", 0.319, 0.25, 0.8704]], "relaxed_in": "r²SCAN", "starting_structure": "a measured one from the Crystallography Open Database", "slab": {"atoms": 16, "thickness_A": 13.2, "surface_cell": {"a": 4.63, "b": 4.77, "gamma": 90.0}}}, "values": {"mean_surface_energy_J_per_m2": 2.53, "work_function_eV": [3.08, 3.19], "mean_tensile_surface_stress_averaged_over_directions_N_per_m": 3.4, "outer_atoms_move_out_from_slab_middle_A": [{"Np": -0.08}, {"Np": -0.28}]}, "ground_state": {"method": "r²SCAN", "program": "dft", "energy_above_hull_meV_per_atom": 0, "magnetic_order": "none"}, "notes_on_the_results": {"notes": ["Another cut of this face gives 2.33 J/m², as the mean of its two sides.", "The remaining notes are on the crystal's structure and ground state.", "Its volume ends 5% smaller than in the measured structure from which it began, which is beyond the usual error."]}, "run_times": {"this_property": ["The learned potential PET-OMat, first guess at the structure, which DFT may not use (8 atoms): 9 s on 4 vCPUs (AMD EPYC).", "The learned potential PET-OMat, screening and relaxations of candidate slabs, 4 runs (at most 112 atoms): from 28 s (1 face) to 3.0 min (13 faces) on 16 vCPUs (AMD EPYC), summing to 4.8 min.", "r²SCAN relaxation in a fixed cell, 4 runs (cell with vacuum): from 9.0 min (24 atoms, 48 k-points, 8 steps) to 39 min (32 atoms, 32 k-points, 10 steps) on 16 vCPUs (AMD EPYC), summing to 67 min.", "r²SCAN single point, 8 runs: from 49 s (8 atoms, 1,440 k-points) to 17 min (32 atoms, 72 k-points, cell with vacuum) on 16 vCPUs (AMD EPYC), summing to 35 min.", "Together these used 28 vCPU-hours.", "These runs were for 4 cuts of its faces together."]}}